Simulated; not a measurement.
{"formula": "Fe6IrPt", "space_group": "P4/mmm", "property": "Bader charges", "method": {"name": "r²SCAN, with Bader's analysis of the density", "program": "our DFT code", "known_error": "In our tests on over 100 crystals, our DFT code's and VASP's mean charges of an element differed by 0.01 e in the median, and by about 0.3 e at most, in perchlorates, where our DFT code's match a calculation with all the electrons."}, "notes": ["Sites are numbered by element in the order of the structure's list, and are given only where an element's atoms differ by 0.05 e or more.", "A Bader charge is not an oxidation state: in a salt it's usually smaller, and in an alloy it also counts how the atoms share the space.", "Our own script averages the atoms' charges, and gives any maximum of the density on a bond between two like atoms of a non-metal or metalloid to those atoms.", "Electrons between the atoms, as in an electride, count as an atom's unless the density has a maximum there.", "The values leave out spin–orbit coupling.", "The remaining notes are on the crystal's structure and ground state.", "r²SCAN puts the magnetic metals Cr, Fe and Co too low in energy beside many of their compounds, so one that has been made can seem unstable, most of all where that element is among its competing phases.", "The magnetic orders were compared without spin–orbit coupling, which is strong on Ir, and can change which is lowest.", "r²SCAN can give a metal moments that are too large, or that the real one lacks, and can choose the wrong order."], "values": {"mean_charges_e": {"Fe": 0.38, "Ir": -1.14, "Pt": -1.16}, "charges_of_unlike_sites_e": {"Fe1": 0.21, "Fe2": 0.47}, "mean_basin_volumes_Å3": {"Fe": 11.0, "Ir": 18.4, "Pt": 18.6}}, "structure": {"cell": {"a": 5.902, "c": 2.958}, "sites": [["Fe", "2e", 0, 0.5, 0.5], ["Fe", "4j", 0.2481, 0.2481, 0], ["Ir", "1b", 0, 0, 0.5], ["Pt", "1d", 0.5, 0.5, 0.5]], "relaxed_in": "r²SCAN", "starting_structure": "a calculated one from the Alexandria database"}, "ground_state": {"method": "r²SCAN", "program": "our DFT code", "energy_above_hull_meV_per_atom": 19, "magnetic_order": "ferromagnetic"}, "run_times": {"this_property": ["Our DFT code, r²SCAN single point with Bader charges (8 atoms, 792 k-points, spin-polarised): 1.7 min on 4 vCPUs (AMD EPYC)."]}}